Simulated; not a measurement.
{"formula": "InSiSe3", "space_group": "C2/m", "property": "point defect", "of": {"defect": "F on Se's site", "site": ["Se", "4i", 0.3118, 0, 0.3888]}, "method": {"name": "r²SCAN+rVV10 supercell at one k-point, searched from several starting structures in PBEsol, corrected for its size, and set against HSE06's band edges", "program": "VASP 6.6.1, with our DFT code for the band edges and the permittivity, and pydefect 0.10.1 for the correction"}, "notes": ["Charges from +1 to −1 were calculated, in a supercell of 50 atoms whose images lie 10.4 Å apart. There, at one mean-value k-point, away from Γ, VASP relaxed 13 defect structures with PBEsol, and then, with r²SCAN+rVV10, the best at each charge that the defect held. A relaxation stops, often at its first step in the second functional, once it is predicted to gain under 4 meV more in the first or 8 meV in the second, and that gain is counted. One that runs out of steps may have up to 50 meV left. The size correction (after Kumagai and Oba) uses a static permittivity of 8.6 to 19.3 by axis. Of three sites it is on the one that is lowest at a charge of +1, by 0.29 and 0.68 eV in PBEsol. Its other charges were started only there, and on another site its levels may differ."], "caution": "Some of these results are doubtful; see the notes after them.", "values": {"host_band_gap_eV": 1.25, "stable_charges": [1, 0, -1], "transition_levels": [{"charges": "+1/0", "above_valence_band_eV": 1.23, "below_conduction_band_eV": 0.02, "kind": "shallow donor"}, {"charges": "0/-1", "above_valence_band_eV": 1.24, "below_conduction_band_eV": 0.02}], "formation_energy_with_fermi_level_at_valence_band_top_eV": {"+1": -0.01, "0": 1.22, "-1": 2.46}, "formation_energy_with_fermi_level_in_mid_gap_eV": 0.62, "growth_for_these_energies": {"favours_the_defect": "most", "chemical_potentials_from_elements_at_0_K_eV": {"F": -4.25, "Se": -0.76}, "in_equilibrium_with": ["the phases into which the crystal would decompose, in its place", "elemental Si", "solid SiSe₂ (structure by analogy)", "solid SiF₄ from the Materials Project"]}}, "structure": {"cell": {"a": 13.063, "b": 3.724, "c": 10.424, "beta": 91.78}, "sites": [["In", "4i", 0.0912, 0, 0.4362], ["Si", "4i", 0.403, 0, 0.2054], ["Se", "4i", 0.1432, 0, 0.9197], ["Se", "4i", 0.3118, 0, 0.3888], ["Se", "4i", 0.4239, 0, 0.7574]], "relaxed_in": "r²SCAN+rVV10", "starting_structure": "a calculated one from the Alexandria database"}, "ground_state": {"method": "r²SCAN+rVV10", "program": "our DFT code", "energy_above_hull_meV_per_atom": 112, "magnetic_order": "none"}, "notes_on_the_results": {"notes": ["Aligned by the mean electrostatic potential, HSE06's valence-band top lies 0.16 eV below r²SCAN+rVV10's, and its conduction-band bottom 0.20 eV above r²SCAN+rVV10's, whose gap is 0.90 eV with the supercell's settings. Unless it is said below, a deep level stays put while those edges move, so its depth changes by that edge's shift.", "The level (+1/0) is shallow: no deeper state of its electron was found by a search that began in PBEsol, and a hydrogen-like model with a calculated band mass of 0.29 free-electron masses binds it by roughly 0.021 eV.", "At a charge of +1, it has 1 Si at 1.63 Å, where Se had 1 Si at 2.28 Å, and lies 0.7 Å off the site. At a charge of −1, it has 2 In at 2.19 Å, where Se had 1 Si at 2.28 Å (of which 1 Si is now 3.16 Å away), and lies 0.8 Å off the site, and one In atom has moved 1.5 Å towards the defect's site.", "These energies put the crystal 59 meV per atom above its competing phases of other formulas, so it is taken as level with them, which narrows the chemical potentials' range or fixes them.", "F₂ is taken as no richer than at 1000 K and 1 bar, and all else is at 0 K. With the Fermi level less than 0.01 eV above the valence-band top its energy is below zero, so it would form until it had pushed the Fermi level back. No growth is in equilibrium with so unstable a crystal. Its own atoms' chemical potentials are on average 0.06 eV higher than those that are used, and one element's may be many times that, which would shift the formation energies, but not the levels.", "The level (0/−1) lies so near the conduction-band bottom that the charge −1 may not be stable. Only the nearest neighbours are listed, so longer bonds may be left out.", "The remaining notes are on the crystal's structure and ground state.", "The crystal lies 112 meV per atom above another structure of this formula, one built by analogy with a form of InSiTe₃, in space group P-31m.", "At its size, the gap in r²SCAN+rVV10 is typically 20 to 40% too narrow, by our tests, and can be under half the real one."], "on_the_method": {"known_error": "Twenty donors' levels were 0.15 eV from measured ones on average, but the seven deeper than 0.1 eV were 0.4 off and the worst 1.4; formation energies were 0.5 eV off for Schottky and Frenkel pairs, nearly all in halides, and a like calculation of neutral oxygen vacancies was 0.8 eV off."}}, "run_times": {"this_property": ["Our DFT code, r²SCAN single point, 2 runs (10 atoms): 14 s (40 k-points) and 23 s (160 k-points) on 4 vCPUs (AMD EPYC).", "Our DFT code, r²SCAN single point with band energies (10 atoms, 40 k-points, bands at 100 k-points): 13 s on 16 vCPUs (AMD EPYC).", "Our DFT code, r²SCAN single point with band energies, 2 runs (10 atoms, 40 k-points): 21 s (bands at 54 k-points) and 25 s (bands at 50 k-points) on 4 vCPUs (AMD EPYC).", "Our DFT code, HSE06 single point with band energies (10 atoms, 80 k-points, bands at 4 k-points): 3.2 min on 16 vCPUs (AMD EPYC).", "Our DFT code, r²SCAN single point with band energies (10 atoms, 96 k-points, bands at 4 k-points): 28 s on 4 vCPUs (Intel Xeon).", "Our DFT code, r²SCAN DFPT Γ-point phonons, permittivity and Born charges with their ground state (10 atoms, 96 k-points, further k-points of its own for the field's response): 44 s on 16 vCPUs (AMD EPYC).", "pydefect, finite-size charge corrections, 12 runs: 2 s each on 4 vCPUs (AMD EPYC), summing to 24 s.", "Its runs, timed or not, include those on the perfect crystal, and any on an element, but not those behind its hull of competing phases."]}}